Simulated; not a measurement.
{"property": "formation energy and charge levels of a defect in a 2D semiconductor or insulator", "host": "monolayer MoS₂ (2H)", "formula": "MoS2", "defect": "an adatom of Ni", "symbol": "Ni_ad", "series": ["Adatoms on monolayer MoS₂, with what is put in changing", "Monolayers with Ni as an adatom, with the host changing", "Ni_ad in monolayer MoS₂, with the biaxial strain changing"], "method": "Plane-wave PAW DFT in our DFT code, on a free-standing monolayer that repeats only in its plane, with no symmetry and no vibrations. r²SCAN+rVV10 made 106 rough relaxations in a cell of 48 sites at one k-point, from different sites, remade bonds, random moves and net spins, and from the lowest neutral shapes among 120 relaxations in the learned potential PET-MAD and in another. r²SCAN+rVV10 relaxed the lowest few at each charge in the main cell of 108 sites at Γ, and HSE06, which has no dispersion here, relaxed the lowest few of those, and each charge's shape at the next. r²SCAN+rVV10 also tried HSE06's lowest. rev-vdW-DF2 relaxed only r²SCAN+rVV10's lowest, or failing that HSE06's. Each of these three functionals has its own lattice, which is held. Forces were brought under 0.025 eV/Å. The charges from −2 to +2 were tried. The screened hybrid is a single point on HSE06's structure. It is r²SCAN with a share of exact exchange that follows the sheet's calculated screening, from 6% at short range to 100% at long range. Spin–orbit coupling is only in the values that name it, which are single points with any moment along the normal. Each listed charge's lowest state in the main cell was tested by our DFT code's search for lower electronic states. A charged cell is corrected to a lone defect by our own form of the dielectric-slab correction (after Komsa and others, Phys. Rev. X 4, 031044), with r²SCAN+rVV10's static polarisabilities and the far atoms' potentials.", "lab_check_and_known_error": "This kind missed its lab check for levels, sites and ionisation energies, and passed it for the type of doping. The levels were measured by tunnelling in Mo and W dichalcogenides on substrates, while these sheets are free, and are themselves uncertain by 0.1 to 0.35 eV. With spin–orbit shifts added, HSE06's one-electron levels missed 21 measured depths by 0.30 eV on average (14% of the gap, against a mark of 10%), mostly by being shallower, and ordered 87% of clearly different pairs rightly. Its charge transition levels missed 12 by 0.29 eV (15%), the screened hybrid's by 0.27 (14%), and both ordered only 55% rightly. HSE06 had the measured type of doping in 24 of 26 cases, and the site, shape or spin in 10 of 14, some of them measured on thicker crystals, and two hosts' ionisation energies missed by 3% on average. Before doubtful measurements were set aside those were 25 of 29, 10 of 15 and, for three hosts, 6%. No formation energy was checked against a measurement. In r²SCAN+rVV10, and mostly in Mo and W dichalcogenides, a cell about twice as large moved formation energies and levels by 0.02 eV on average (under 1% of the mean energy or gap), though a shallow carrier's can move by 0.2. In that functional VASP repeated 49 formation energies to 0.02 eV on average (0.7% of their mean size), and 99 levels to under 0.01 eV (0.3% of the gap). In 59 cases from across this kind, a search with three times the starts found an HSE06 state that was over 0.1 eV lower (4% of a typical gap) at 10 of 195 charges, by up to 0.85 eV, though at none in a Mo or W dichalcogenide.", "definitions": "A defect counts as named while its guests stay near their sites and no other atom leaves its own by most of a bond. Other defects of the same atoms, such as swaps, weren't searched in full. Charge transition levels are thermodynamic, between the lowest shapes and spins found at each charge, and include the weakly screened energy of charging a sheet in vacuum. Of the band gaps, only the screened hybrid's and G₀W₀'s have that energy too, so a level just beyond another method's edge (a negative depth) can be inside a free sheet's gap. The screened hybrid's depths can be a few tenths of an eV too large, as its gap is mostly wider than G₀W₀'s and lacks spin–orbit coupling. A substrate or a dielectric would narrow the gap, and make donors and acceptors shallower. A carrier spreads over the cell if its mean weight on the outer half of the atoms is over 60% of that on all. A charge that is only such a carrier isn't counted, and a method that doesn't hold a charge has no value for its levels. A defect that is positive at mid-gap acts as a donor, and one that is negative as an acceptor, while a neutral one may still be a deep trap. There two charges are given where a level lies within 0.1 eV, and a neutral defect's spread carrier counts as given up. The screening length is 2π times the in-plane polarisability. One-electron levels are Kohn–Sham eigenvalues above that method's valence band, aligned by the far atoms with no charge correction. They're among the ten bands on either side of the last filled one, less those that spread over the cell. Without spin or spin–orbit coupling each holds two electrons. HSE06's solid reservoirs have r²SCAN+rVV10's cells, which are scaled to its own minimum unless they hold layers, chains or molecules. In a limit that is rich in one of the host's elements, the monolayer sets the other's, and no further compound is considered. A method in which the monolayer is unstable against its elements has no such limits. Heights count from the bent sheet, and nearest atoms are in Å from the defect's middle, with z along the normal. Moments are Hirshfeld's. A small v is a vacancy.", "notes": ["The functionals differ over magnetic metals, and HSE06 suits them least, so formation energies from metallic Ni are less sure, though the levels don't rest on that. In HSE06, r²SCAN+rVV10 and rev-vdW-DF2 that metal has 0.9, 0.7 and 0.6 μB, and a cohesion of 3.4, 4.8 and 4.9 eV an atom.", "At the charge +2, HSE06 didn't hold a further hole at the defect.", "At the charge -1, r²SCAN+rVV10 didn't hold a further electron at the defect.", "At the charge -2, r²SCAN+rVV10 didn't hold a further electron at the defect."], "host_values": {"lattice_constants_Å": {"HSE06": [3.15], "r²SCAN+rVV10": [3.172], "rev-vdW-DF2": [3.17]}, "bonds_in_HSE06_Å": {"Mo–S": [2.39]}, "band_gap_eV": {"HSE06": 2.22, "screened hybrid": 2.75, "r²SCAN+rVV10": 1.77, "rev-vdW-DF2": 1.73, "r²SCAN+rVV10 with spin–orbit coupling": 1.73, "G₀W₀ from r²SCAN, on HSE06's structure": 2.49}, "valence_band_from_the_vacuum_eV": {"HSE06": -6.38, "screened hybrid": -6.66, "r²SCAN+rVV10": -6.16, "rev-vdW-DF2": -6.16, "r²SCAN+rVV10 with spin–orbit coupling": -6.12}, "static_screening_length_in_r²SCAN+rVV10_Å": 42.2, "formation_energy_eV_per_formula_unit": {"HSE06": -2.92, "r²SCAN+rVV10": -2.78, "rev-vdW-DF2": -2.68}}, "formation_energy_when_neutral_eV": {"from fcc Ni": {"HSE06": 1.49, "r²SCAN+rVV10": 1.57, "rev-vdW-DF2": 1.45}}, "energy_released_as_the_free_neutral_atom_joins_the_sheet_eV": {"HSE06": 1.88, "r²SCAN+rVV10": 3.28, "rev-vdW-DF2": 3.43}, "charge_with_the_Fermi_level_at_mid_gap": {"HSE06": "0", "screened hybrid": "0", "r²SCAN+rVV10": "0", "rev-vdW-DF2": "0"}, "charges_stable_within_the_gap": {"HSE06": [1, 0], "screened hybrid": [1, 0]}, "charge_transition_levels": [{"transition": "(+1/0)", "from_the_vacuum_eV": {"HSE06": -5.42, "screened hybrid": -5.96, "r²SCAN+rVV10": -6.14, "rev-vdW-DF2": -6.34, "r²SCAN+rVV10 with spin–orbit coupling": -6.13}, "above_the_valence_band_eV": {"HSE06": 0.96, "screened hybrid": 0.7, "r²SCAN+rVV10": 0.02, "rev-vdW-DF2": -0.18, "r²SCAN+rVV10 with spin–orbit coupling": -0.01}, "below_the_conduction_band_eV": {"HSE06": 1.26, "screened hybrid": 2.05, "r²SCAN+rVV10": 1.74, "rev-vdW-DF2": 1.91, "r²SCAN+rVV10 with spin–orbit coupling": 1.74}}], "agreement_of_the_methods": "HSE06, r²SCAN+rVV10 and rev-vdW-DF2 agree on the sign of the formation energy from the elements, and span 0.12 eV, or 8% of the largest. HSE06, screened hybrid, r²SCAN+rVV10 and rev-vdW-DF2 agree on its charge at mid-gap. From the vacuum, the 4 functionals' (+1/0) levels span 0.92 eV, or 41% of HSE06's gap.", "states": [{"charge": 1, "method": "HSE06", "net_spin_μB": 1, "structure": "One Ni lies 1.24 Å beyond the sheet's outer plane of atoms, in line with a site of Mo along the normal, with 3 S at 2.24 (×2) and 2.27 Å and 1 Mo at 2.78 Å.", "largest_moments_μB": ["Ni 0.95"], "Bader_charges_e": ["Ni +0.64"], "one_electron_levels_in_the_gap_eV": {"HSE06": ["2.11: up, empty, 66% on Mo, 24% on S, 10% on Ni", "2.13 (×2): down, empty, 58% on Mo, 24% on S, 18% on Ni"], "r²SCAN+rVV10 with spin–orbit coupling": ["0.50: empty", "1.58: empty", "1.64: empty"]}, "charge_correction_eV": 0.86, "nearest_atoms": ["Ni 0.00 0.00 2.83", "S -0.05 1.87 1.60", "S 1.59 -0.98 1.60", "S -1.65 -0.96 1.61", "Mo -0.03 -0.02 0.05"]}, {"charge": 0, "method": "HSE06", "net_spin_μB": 0, "structure": "One Ni lies 0.98 Å beyond the sheet's outer plane of atoms, in line with a site of Mo along the normal, with 3 S at 2.11 Å and 1 Mo at 2.53 Å.", "Bader_charges_e": ["Ni +0.32"], "one_electron_levels_in_the_gap_eV": {"HSE06": ["0.13 (×2): filled, 45% on Ni, 33% on Mo, 22% on S", "0.21: filled, 37% on Mo, 33% on Ni, 30% on S"], "r²SCAN+rVV10 with spin–orbit coupling": ["0.19 (×4): filled", "0.24 (×2): filled"]}, "nearest_atoms": ["Ni 0.00 0.00 2.56", "S 0.00 1.88 1.62", "S -1.63 -0.94 1.62", "S 1.63 -0.94 1.62", "Mo 0.00 0.00 0.03"], "next_states_found": [{"higher_by_eV": {"HSE06": 0.63}, "net_spin_μB": 2, "structure": "One Ni lies 1.27 Å beyond the sheet's outer plane of atoms, in line with a site of Mo along the normal, with 3 S at 2.24 (×2) and 2.27 Å and 1 Mo at 2.81 Å."}]}], "lowest_neutral_shapes_of_the_search": [{"method": "r²SCAN+rVV10, roughly, in the small cell", "above_the_lowest_eV": 0.0, "net_spin_μB": 0, "structure": "One Ni lies 0.96 Å beyond the sheet's outer plane of atoms, in line with a site of Mo along the normal, with 3 S at 2.10 Å and 1 Mo at 2.53 Å."}, {"method": "r²SCAN+rVV10, roughly, in the small cell", "above_the_lowest_eV": 0.32, "net_spin_μB": 0, "structure": "One Ni lies 0.61 Å beyond the sheet's outer plane of atoms, in a hollow, with 3 S at 2.05 Å and 3 Mo at 2.82 Å."}, {"method": "r²SCAN+rVV10, roughly, in the small cell", "above_the_lowest_eV": 1.62, "net_spin_μB": 2, "structure": "One Ni lies 0.32 Å beyond the sheet's outer plane of atoms, in a hollow, with 3 S at 2.04 (×2) and 2.06 Å and 3 Mo at 2.68 (×2) and 2.70 Å."}, {"method": "r²SCAN+rVV10, roughly, in the small cell", "above_the_lowest_eV": 1.88, "net_spin_μB": 0, "structure": "One Ni lies 1.93 Å beyond the sheet's outer plane of atoms, in line with a site of S along the normal, with 1 S at 1.93 Å."}], "run_times": ["r²SCAN+rVV10 single point in our DFT code (48 atoms): 16 s on 4 vCPUs (AMD EPYC).", "r²SCAN+rVV10 rough relaxations of the search, up to eight in turn, in our DFT code, 21 runs (49 atoms): 88 to 4,198 s each on 4 vCPUs (AMD EPYC, Intel Xeon).", "relaxations with a learned potential, and not DFT (49 atoms): 5 s on one shared H100.", "relaxations with the learned potential PET-MAD, and not DFT (49 atoms): 116 s on 16 vCPUs (AMD EPYC).", "r²SCAN+rVV10 single point in our DFT code, 4 runs (108 to 109 atoms): 25 to 81 s each on 16 vCPUs (AMD EPYC).", "r²SCAN+rVV10 relaxation in our DFT code, 11 runs (109 atoms): 48 to 230 s each on 16 vCPUs (AMD EPYC, Intel Xeon).", "HSE06 single point in our DFT code (108 atoms): 13 s on one H200.", "HSE06 relaxation in our DFT code, 7 runs (109 atoms): 12 to 26 s each on one H200.", "HSE06 search for a lower electronic state in our DFT code, 3 runs (109 atoms): 42 to 101 s each on one H200.", "r²SCAN+rVV10 search for a lower electronic state in our DFT code, 3 runs (109 atoms): 180 to 995 s each on 16 vCPUs (AMD EPYC).", "screened hybrid single point in our DFT code (108 atoms): 22 s on one H200.", "screened hybrid single point with a search for a lower electronic state in our DFT code, 2 runs (109 atoms): 32 to 124 s each on one H200.", "rev-vdW-DF2 single point in our DFT code (108 atoms): 21 s on 16 vCPUs (AMD EPYC).", "rev-vdW-DF2 relaxation with a search for a lower electronic state in our DFT code, 2 runs (109 atoms): 39 to 107 s each on 16 vCPUs (AMD EPYC).", "r²SCAN+rVV10 spin–orbit single point in our DFT code (108 atoms): 10 s on one H200.", "r²SCAN+rVV10 spin–orbit single point with a search for a lower electronic state in our DFT code, 2 runs (109 atoms): 15 to 65 s each on one H200."]}